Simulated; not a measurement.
{"formula": "Mn2FeSbO6", "space_group": "P2_1/c", "property": "refractive index and optical absorption", "method": {"name": "r²SCAN+U by independent particles, moved to HSE06's gap, without excitons, local fields, phonons or spin–orbit coupling", "program": "dft", "known_error": "We have no test on magnets, and in our tests on 54 other crystals with direct gaps over 1.2 eV, it missed the refractive index measured below the gap by 3% on average."}, "notes": ["In a magnet one shift for all transitions is crude, and those within an ion's own shell, which colour many such crystals, are missing. Its magnetic order, with its orbitals, has less symmetry than the given structure, and so adds to any difference between polarisations. Domains, or warmth, would average that part out. If p, d or f levels of Sb form a band edge, spin–orbit coupling mixes them, which can brighten a weak or forbidden transition, though not one that parity forbids.", "The onsets share the error of HSE06's gap. In our tests on 44 magnetic insulators of 3d metals, HSE06 missed the measured gap, mostly an edge of absorption, by 0.7 eV on average, and was usually too wide.", "The remaining notes are on the crystal's structure and ground state.", "A real form can lie above another if it is made at high pressure or temperature. DFT can also misrank two forms, as r²SCAN puts rutile above anatase, and hcp Co above bcc.", "In our tests on oxides, the gap in r²SCAN with a U missed measured ones by 0.5 eV on average, and was about as often too wide as too narrow.", "r²SCAN+U can choose the wrong magnetic order, or give one to a crystal that really has none."], "caution": "The crystal's structure or ground state is in some doubt; see the notes after the results.", "structure": {"cell": {"a": 5.24, "b": 5.396, "c": 9.255, "beta": 124.11}, "sites": [["Mn", "4e", 0.2337, 0.0492, 0.7464], ["Fe", "2a", 0, 0, 0], ["Sb", "2d", 0.5, 0, 0.5], ["O", "4e", 0.1279, 0.19, 0.4397], ["O", "4e", 0.2478, 0.6946, 0.4322], ["O", "4e", 0.3766, 0.0581, 0.2552]], "relaxed_in": "r²SCAN+U (U = 1.7 eV on Mn and 2.5 eV on Fe)", "starting_structure": "a calculated one from the Materials Project"}, "values": {"refractive_index_at_long_wavelengths": 2.13, "electronic_permittivity": 4.53, "refractive_index_at_589_nm": 2.23, "refractive_index_at_589_nm_by_polarisation": {"at 44° from a": 2.2, "at 13° from c": 2.23, "nearly perpendicular to the ac plane": 2.26}, "birefringence_at_long_wavelengths": 0.04, "birefringence_at_589_nm": 0.064, "abbe_number": 11, "onset_of_direct_absorption_at_1_per_μm_eV": 2.91, "onset_above_band_gap_eV": 0.19, "onset_of_direct_absorption_at_10_per_μm_eV": 3.1, "direct_absorption_at_589_nm_per_μm": 0, "efficiency_of_an_ideal_solar_cell_0.5_μm_thick_by_direct_absorption_percent": 5.5}, "ground_state": {"method": "r²SCAN+U", "program": "dft", "energy_above_hull_meV_per_atom": 40, "magnetic_order": "antiferromagnetic"}, "notes_on_the_results": {"notes": ["Every transition is moved up by 0.91 eV, which makes the least direct gap 2.77 eV, as in HSE06. The band gap in HSE06 is 2.72 eV, and without phonons nothing is absorbed between the two.", "The transition across r²SCAN+U's least direct gap is forbidden or nearly so: its Kane energy 2|p|²/m is under 0.01 eV. The first transition at that point whose mean Kane energy is 1 eV or more lies 2.04 eV higher.", "The polarisations' onsets lie close together: their spread, from where one reaches 1 per μm to where all do, is 0.04 eV.", "Up to 10 eV, the mean ε₂, smoothed, has peaks of 1.9 at 3.2 eV, 2.4 at 4.2 eV and 3.4 at 6.6 eV.", "Sunlight (AM1.5G) offers 3.9 mA/cm² above the band gap of 2.72 eV, of which a film 500 nm thick on a mirror, with no reflection at its front, absorbs 2.5. With only the radiative loss of a perfect absorber with that gap, a film's efficiency would be 5.5%.", "The remaining notes are on the crystal's structure and ground state.", "The crystal lies 40 meV per atom above another structure of this formula, one from the Materials Project in space group R3.", "In rougher runs, whose k-points may differ, another magnetic order has nearly the lowest one's energy, and a gap in r²SCAN+U that is about 0.3 eV narrower."]}, "run_times": {"this_property": ["HSE06 single point (40 atoms, 16 k-points, spin-polarised): 10 min on 16 vCPUs (AMD EPYC).", "r²SCAN+U single point with independent-particle optics, 2 runs (40 atoms, 96 k-points, spin-polarised): 55 s (1 k-point for the optics, 113 empty bands) and 30 min (162 empty bands) on 16 vCPUs (AMD EPYC).", "Together these used 11 vCPU-hours."]}}